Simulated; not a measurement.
{"formula": "Cu3TaTe2Se2", "space_group": "Cmm2", "property": "Pockels effect", "method": {"name": "r²SCAN perturbation theory for χ⁽²⁾, the Raman tensors and the Born charges, and r²SCAN+rVV10 finite displacements for the vibrations at Γ, in a clamped cell at 0 K and at low optical frequency", "program": "The DFT code, with our own scripts for combining those by Veithen, Gonze and Ghosez's formula", "known_error": "In our tests on three crystals whose gaps in r²SCAN are under 1.5 eV, CdSe's r was 0.9 times the measured one, GaAs's 1.4 times, and CuCl's had the wrong sign."}, "notes": ["r is in Voigt's notation, with x, y and z along a, b and c. Symmetry gives the entries that aren't listed, and all change sign in the inverted crystal.", "Each largest value is over all polarisations of the light and directions of the field. The field's sense, which isn't given, is the one that makes r positive, and its parts' signs follow that.", "A field E changes the refractive index n by −n³rE/2.", "Copper's filled 3d levels lie too high in r²SCAN, which often makes the gap far too narrow, so the electrons' response may be several times too large.", "The values leave out spin–orbit coupling.", "The remaining notes are on the crystal's structure and ground state.", "r²SCAN+rVV10 puts Cu's and Ag's filled d levels too high, so such a compound's gap is typically 0.6 to 1.1 eV too narrow, and can close."], "values": {"largest_r_pm_per_V": 1.61, "largest_n3r_pm_per_V": 36.2, "largest_n3r_over_the_permittivity_along_the_field_pm_per_V": 4.3, "of_the_largest_r": {"light_polarised": "at θ = 48° from z and φ = 0° from x", "field": "at θ = 82° from z and φ = 0° from x", "electrons_part_pm_per_V": 1.75, "ions_part_pm_per_V": -0.14, "clamped_permittivity_along_the_field": 8.45, "vibrations_that_give_most": [{"frequency_cm-1": 110, "part_pm_per_V": -0.12, "kinetic_energy": "36% on Te, 23% on Cu, 22% on Se and 19% on Ta"}, {"frequency_cm-1": 139, "part_pm_per_V": 0.04, "kinetic_energy": "82% on Cu and 15% on Ta"}, {"frequency_cm-1": 266, "part_pm_per_V": 0.03, "kinetic_energy": "62% on Se and 28% on Ta"}]}, "r_pm_per_V": {"r51": -1.6, "r13": -1.2, "r33": 0.94, "r23": 0.56, "r42": 0.41}, "electrons_parts_pm_per_V": {"r51": -1.73, "r13": -1.61, "r33": 1.21, "r23": 0.68, "r42": 0.67}, "ions_parts_pm_per_V": {"r51": 0.13, "r13": 0.41, "r33": -0.27, "r23": -0.12, "r42": -0.27}, "refractive_indices_for_light_polarised": {"along a": 2.869, "along b": 2.759, "along c": 2.766}}, "structure": {"cell": {"a": 8.081, "b": 8.254, "c": 5.738}, "sites": [["Cu", "2a", 0, 0, 0], ["Cu", "4c", 0.25, 0.25, 0.4886], ["Ta", "2a", 0, 0, 0.495], ["Te", "4d", 0.2685, 0, 0.7599], ["Se", "4e", 0, 0.2414, 0.2489]], "relaxed_in": "r²SCAN+rVV10", "starting_structure": "a calculated one from the Materials Project"}, "ground_state": {"method": "r²SCAN+rVV10", "program": "dft", "energy_above_hull_meV_per_atom": 2, "magnetic_order": "none"}, "notes_on_the_results": {"notes": ["The electrons' response keeps r²SCAN's own gap, which is about 1.3 eV on its k-mesh, though a mesh can miss the band edges. The cell is clamped, as above its acoustic resonances, so the part that a piezoelectric strain adds is left out.", "The product n³r is largest for about the same light and field as r.", "The ratio of n³r to the clamped permittivity along the field is largest for about the same light and field as r."]}, "run_times": {"this_property": ["r²SCAN DFPT Raman tensors and χ⁽²⁾ with their ground state (8 atoms, 4×4×4 k-mesh, 6×6×6 k-mesh for the density and further k-points of its own for the field's response): 4.5 min on 16 vCPUs (Intel Xeon).", "r²SCAN+rVV10 finite-difference Γ-point phonons with their ground state (8 atoms, 96 k-points): 97 s on 16 vCPUs (Intel Xeon).", "r²SCAN DFPT permittivity and Born charges with their ground state (8 atoms, 96 k-points, further k-points of its own for the field's response): 26 s on 16 vCPUs (AMD EPYC).", "Together these used 1.7 vCPU-hours."]}}